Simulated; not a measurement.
{"formula": "AgSb2O6", "space_group": "C2/m", "property": "refractive index and optical absorption", "method": {"name": "r²SCAN by independent particles, moved to HSE06's gap, without excitons, local fields, phonons or spin–orbit coupling", "program": "dft", "known_error": "We have no test on magnets, and in our tests on 54 other crystals with direct gaps over 1.2 eV, it missed the refractive index measured below the gap by 3% on average."}, "notes": ["Spin–orbit coupling, which is left out, may change the gap and this spectrum.", "The onsets share the error of HSE06's gap. We have no test on such magnets, and in our tests on 44 magnetic insulators of 3d metals HSE06 missed the measured gap by 0.7 eV on average.", "The remaining notes are on the crystal's structure and ground state.", "r²SCAN can choose the wrong magnetic order, or give one to a crystal that really has none."], "caution": "Some of these results are doubtful; see the notes after them.", "values": {"refractive_index_at_long_wavelengths": 2.41, "electronic_permittivity": 5.87, "refractive_index_at_589_nm": 4.26, "refractive_index_at_589_nm_by_polarisation": {"along b": 2.8, "at 40° from c": 3.39, "at 46° from a": 6.58}, "birefringence_at_long_wavelengths": 0.581, "birefringence_at_589_nm": 3.773, "abbe_number": null, "onset_of_direct_absorption_at_1_per_μm_eV": 1.89, "onset_above_band_gap_eV": 0.43, "onset_of_direct_absorption_at_10_per_μm_eV": 2.04, "direct_absorption_at_589_nm_per_μm": 19, "efficiency_of_an_ideal_solar_cell_0.5_μm_thick_by_direct_absorption_percent": 18.5}, "structure": {"cell": {"a": 5.233, "b": 9.238, "c": 4.783, "beta": 95.48}, "sites": [["Ag", "2a", 0, 0, 0], ["Sb", "4h", 0, 0.3312, 0.5], ["O", "4i", 0.3483, 0, 0.2752], ["O", "8j", 0.2029, 0.183, 0.7258]], "relaxed_in": "r²SCAN", "starting_structure": "a calculated one, made by putting other elements into a structure from the Materials Project or the Crystallography Open Database and relaxing it with the learned potential PET-OMat"}, "ground_state": {"method": "r²SCAN", "program": "dft", "energy_above_hull_meV_per_atom": 31, "magnetic_order": "antiferromagnetic", "kind_of_order_is_decided_in_this_method": false}, "notes_on_the_results": {"notes": ["Every transition is moved up by 1.32 eV, which makes the least direct gap 1.83 eV, as in HSE06. The band gap in HSE06 is 1.46 eV, and without phonons nothing is absorbed between the two.", "The transition across r²SCAN's least direct gap is forbidden or nearly so: its Kane energy 2|p|²/m is under 0.01 eV. No transition at that point up to 3.0 eV higher has a mean Kane energy of 1 eV.", "Some polarisation reaches 1 per μm at 1.87 eV, and at 2.06 eV all of them do, a spread of 0.19 eV. The first polarisation lies at 38° from c and the last at 35° from a, 82° apart.", "Up to 9 eV, the mean ε₂, smoothed, has peaks of 16 at 2.2 eV, 3.1 at 3.6 eV, 1.6 at 4.5 eV and 1.8 at 6.9 eV.", "Light of 589 nm lies above the direct gap, so the index there is the real part of a complex one, which we haven't tested and which can change fast with the wavelength. The mean index doesn't rise from 656 nm to 486, where it is 3.30 and 1.51, so it has no Abbe number.", "The mean indices, the absorption, its onsets and the efficiency are from n and k averaged over the three principal polarisations, whose permittivities are the eigenvalues of the complex tensor. The electronic permittivity is the mean of those eigenvalues in the static limit, and so needn't be the mean index squared. At 589 nm the three polarisations have indices of 2.80, 3.39 and 6.57, and coefficients 4πk/λ of 24, 23 and 12 per μm. The onsets that are given for single polarisations are for linear ones, which needn't be these. Where the polarisations differ much, a real film or powder can be far from their mean, depending on its grains' size and orientation.", "Sunlight (AM1.5G) offers 30.3 mA/cm² above the band gap of 1.46 eV, of which a film 500 nm thick on a mirror, with no reflection at its front, absorbs 17.4 by direct transitions. With only the radiative loss of a perfect absorber with that gap, a film's efficiency would be 18.5%. With so indirect a gap a real film also absorbs with a phonon's help, as silicon does, and could be far more efficient. That is as uncertain as the absorption near the edge.", "The shift exceeds the gap that it corrects, so the strength of the absorption near the edge is uncertain. Where that absorption is strong, the index is uncertain too, even at long wavelengths. In a magnet one shift for all transitions is crude, and those within an ion's own shell, which colour many such crystals, are missing. If p, d or f levels of Sb form a band edge, spin–orbit coupling mixes them, which can brighten a weak or forbidden transition, though not one that parity forbids, and can shrink the spread between polarisations.", "The remaining notes are on the crystal's structure and ground state.", "The crystal's relaxation began in space group P-31m with 9 atoms in the primitive cell, and didn't keep that symmetry.", "The magnetic order is undecided, since the states that were compared may fill their orbitals differently.", "Against the structure on which the magnetic orders were first compared, the lowest one's relaxation strains the crystal by up to 5.1% and shifts atoms by up to 0.11 Å.", "Without a U, the gap in r²SCAN of a compound with moments on an open d shell can be several times too narrow."]}, "run_times": {"this_property": ["HSE06 single point with band energies (18 atoms, 36 k-points, bands at 6 k-points, spin-polarised): 45 s on 16 vCPUs (AMD EPYC).", "r²SCAN single point with independent-particle optics, 2 runs (18 atoms, 600 k-points, spin-polarised): 58 s (1 k-point for the optics, 24 empty bands) and 16 min (52 empty bands) on 16 vCPUs (AMD EPYC).", "Together these used 4.6 vCPU-hours."]}}